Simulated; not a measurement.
{"formula": "NaMoO2(AsO4)", "space_group": "Pca2_1", "property": "electric field gradients and quadrupole couplings", "method": {"name": "r²SCAN", "program": "dft", "known_error": "In our tests on 74 crystals, 83 quadrupole couplings of various elements lay typically 10% from the measured ones, and within 25% four times in five, though small ones can be far off."}, "notes": ["The gradients are for atoms at rest. Vzz is the tensor's principal value of largest size. A coupling is the size of eQVzz/h, for the isotope's tabulated quadrupole moment Q (Stone, IAEA, INDC(NDS)-0833, 2021). A site's number counts its element's sites in the structure's order.", "The remaining notes are on the crystal's structure and ground state.", "In a wide-gap oxide of Ti, V, Nb, Ta, Mo or W, the gap in r²SCAN is typically 0 to 15% below the measured edge of absorption, by our tests."], "caution": "Some of these results are doubtful; see the notes after them.", "values": {"sites": {"Na1": {"Vzz_1e21_V_per_m2": -0.8, "asymmetry": 0.07, "isotope": "23Na", "quadrupole_coupling_size_MHz": 2.02, "highest_NQR_line_MHz": 1.01}, "Na2": {"Vzz_1e21_V_per_m2": -1.1, "asymmetry": 0.15, "isotope": "23Na", "quadrupole_coupling_size_MHz": 2.76, "highest_NQR_line_MHz": 1.38}, "Mo1": {"Vzz_1e21_V_per_m2": -8.3, "asymmetry": 0.79, "isotope": "95Mo", "quadrupole_coupling_size_MHz": 4.41, "highest_NQR_line_MHz": 1.21}, "Mo2": {"Vzz_1e21_V_per_m2": -8.19, "asymmetry": 0.86, "isotope": "95Mo", "quadrupole_coupling_size_MHz": 4.36, "highest_NQR_line_MHz": 1.18}, "As1": {"Vzz_1e21_V_per_m2": -5.67, "asymmetry": 0.58, "Vzz_axis": "at 27° to its shortest bond (to O)", "isotope": "75As", "quadrupole_coupling_size_MHz": 42.6, "highest_NQR_line_MHz": 22.5}, "As2": {"Vzz_1e21_V_per_m2": -5.58, "asymmetry": 0.65, "Vzz_axis": "at 27° to its shortest bond (to O)", "isotope": "75As", "quadrupole_coupling_size_MHz": 41.9, "highest_NQR_line_MHz": 22.4}, "O1": {"Vzz_1e21_V_per_m2": 13.7, "asymmetry": 0.13, "isotope": "17O", "quadrupole_coupling_size_MHz": 8.45, "highest_NQR_line_MHz": 2.53}, "O2": {"Vzz_1e21_V_per_m2": 13.2, "asymmetry": 0.23, "isotope": "17O", "quadrupole_coupling_size_MHz": 8.2, "highest_NQR_line_MHz": 2.44}, "O3": {"Vzz_1e21_V_per_m2": 6.35, "asymmetry": 0.33, "isotope": "17O", "quadrupole_coupling_size_MHz": 3.93, "highest_NQR_line_MHz": 1.15}, "O4": {"Vzz_1e21_V_per_m2": 12.7, "asymmetry": 0.36, "isotope": "17O", "quadrupole_coupling_size_MHz": 7.88, "highest_NQR_line_MHz": 2.31}, "O5": {"Vzz_1e21_V_per_m2": 12.9, "asymmetry": 0.27, "isotope": "17O", "quadrupole_coupling_size_MHz": 8.01, "highest_NQR_line_MHz": 2.37}, "O6": {"Vzz_1e21_V_per_m2": 4.44, "asymmetry": 0.22, "isotope": "17O", "quadrupole_coupling_size_MHz": 2.75, "highest_NQR_line_MHz": 0.816}, "O7": {"Vzz_1e21_V_per_m2": 4.4, "asymmetry": 0.22, "isotope": "17O", "quadrupole_coupling_size_MHz": 2.73, "highest_NQR_line_MHz": 0.81}, "O8": {"Vzz_1e21_V_per_m2": 13.0, "asymmetry": 0.23, "isotope": "17O", "quadrupole_coupling_size_MHz": 8.05, "highest_NQR_line_MHz": 2.39}, "O9": {"Vzz_1e21_V_per_m2": 12.8, "asymmetry": 0.38, "isotope": "17O", "quadrupole_coupling_size_MHz": 7.92, "highest_NQR_line_MHz": 2.31}, "O10": {"Vzz_1e21_V_per_m2": 6.22, "asymmetry": 0.34, "isotope": "17O", "quadrupole_coupling_size_MHz": 3.85, "highest_NQR_line_MHz": 1.13}, "O11": {"Vzz_1e21_V_per_m2": 13.6, "asymmetry": 0.12, "isotope": "17O", "quadrupole_coupling_size_MHz": 8.43, "highest_NQR_line_MHz": 2.52}, "O12": {"Vzz_1e21_V_per_m2": 13.4, "asymmetry": 0.19, "isotope": "17O", "quadrupole_coupling_size_MHz": 8.28, "highest_NQR_line_MHz": 2.47}}}, "structure": {"cell": {"a": 15.149, "b": 6.555, "c": 10.07}, "sites": [["Na", "4a", 0.0567, 0.2376, 0], ["Na", "4a", 0.1905, 0.7263, 0.0339], ["Mo", "4a", 0.1007, 0.4871, 0.337], ["Mo", "4a", 0.1485, 0.9836, 0.7026], ["As", "4a", 0.1035, 0.4903, 0.6792], ["As", "4a", 0.1463, 0.9834, 0.3596], ["O", "4a", 0.0453, 0.4988, 0.5392], ["O", "4a", 0.0412, 0.4984, 0.817], ["O", "4a", 0.0459, 0.9581, 0.634], ["O", "4a", 0.0719, 0.7901, 0.3478], ["O", "4a", 0.0817, 0.1962, 0.358], ["O", "4a", 0.1215, 0.4811, 0.1692], ["O", "4a", 0.1273, 0.9786, 0.8702], ["O", "4a", 0.167, 0.2764, 0.6854], ["O", "4a", 0.1783, 0.6835, 0.6881], ["O", "4a", 0.2032, 0.5182, 0.4046], ["O", "4a", 0.204, 0.9756, 0.5002], ["O", "4a", 0.2095, 0.9792, 0.2229]], "relaxed_in": "r²SCAN", "starting_structure": "a calculated one from the Materials Project"}, "ground_state": {"method": "r²SCAN", "program": "dft", "energy_above_hull_meV_per_atom": 0, "magnetic_order": "none"}, "notes_on_the_results": {"notes": ["By Löwdin's projections, As1's p orbital along the axis of Vzz holds 0.66 electrons, and the two across it 0.66 each on average; As2's p orbital along the axis of Vzz holds 0.66 electrons, and the two across it 0.66 each on average. These counts move charge from anions to cations, so they compare only between sites with like neighbours, and to about 0.03 electron. In our tests an imbalance of under 0.2 electron followed the gradient poorly.", "Where the asymmetry is near 1, Vzz's sign and axis say little."]}, "run_times": {"this_property": ["r²SCAN single point with electric field gradients (72 atoms, 36 k-points): 49 s on 16 vCPUs (AMD EPYC).", "r²SCAN single point (72 atoms, 36 k-points): 82 s on 16 vCPUs (AMD EPYC).", "Together these used 35 vCPU-minutes."]}}